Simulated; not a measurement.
{"what": "the Mo 3d, Al 2p and O 1s XPS lines at a defect", "defect": "a vacancy of O", "place": "1.2 Å from the electrode's outer plane at interface 1", "stack": "amorphous Al₂O₃ between Mo(110) electrodes with 6.2 more O per nm²", "series": ["XPS lines: A vacancy of O, in a stack of amorphous Al₂O₃ between Mo(110) electrodes with 6.2 more O per nm², by its depth", "XPS lines: A vacancy of O at the interface, for amorphous Al₂O₃ between electrodes, by the electrode"], "model": "The clean cell has 259 atoms and an area of 112 Å², with sides of 10.3 and 10.9 Å. It repeats the electrode and the oxide with no vacuum, so it's a shorted capacitor with two interfaces, whose outer planes of metal are 19.3 Å apart. The electrode is 5 atomic planes of bcc Mo(110). It has r²SCAN's lattice. The oxide has 7 O atoms beyond its formula for each interface. So thin a glass lies partly in layers along the electrodes. The learned potential PET-MAD melted the oxide and cooled it over 19 ps to its bulk's density, with springs that kept the electrode whole and the layers from mixing. r²SCAN took one of 3 such stacks, in which less space charge was frozen than in the lowest, tried 14 local disturbances on it (none of the last round lowered it by over 0.06 eV), and relaxed its atoms and period. It is one model, and a real interface has many structures. A barrier comes from a straight line through the oxide's inner potentials, extended towards the metal, though in a glass they can bend. ", "method": "XPS binding energies by ΔSCF in VASP 6.6.1, with plane waves to 420 eV and PAW potentials, in the meta-GGA r²SCAN, the meta-GGA LAK and the GGA PBEsol, each self-consistent. A binding energy is the total energy with one core electron taken from one atom, less the ground state's, with the atoms held. The valence electrons relax about the hole. The hole is spherical and has no spin, and the other core electrons are frozen, so there are no multiplets, spin–orbit splittings, satellites or widths. The structures were relaxed beforehand in our DFT code's r²SCAN. The runs have the one k-point (¼, ¼, 0), 0.2 eV of Gaussian smearing and no spin. The electron goes to the Fermi level, so the cell stays neutral. The hole's periodic images are removed by this study's own model of a Gaussian charge between grounded plates, with the oxide's calculated optical permittivity. The metal's electrons screen the hole, partly on its own atom, whose gain is counted in the bands within about 1 eV of the Fermi level. Holes are made only in the metal and within about 5.5 Å of it, since in so small a cell a further one and its images can pull the oxide's conduction band down to the Fermi level. The defect has the lowest form that a search found near its site, from starts that were built by rule or proposed by learned potentials. It's named as it was built, and its bonds show what it became. Only a few of the added and near atoms have a hole. Most near ones were picked for a bond to an added atom or for the largest change of their potential in our DFT code, so they aren't typical. The Fermi level sets its charge. Its own images are removed by that model too, with the static permittivity and a charge that is fitted to the far atoms' levels. The PAW files are Al_GW, Mo_sv and O. Where mixing didn't settle, a run went on by direct minimisation, and any error from FEXCP is that first try's.", "known_errors": "Against measurements, this study's HSE06 values (r²SCAN's at metals) were off on average by 0.32 eV (28.4%) in 55 shifts of atoms at interfaces or defects (with the right sign in 50 of the 51 of 0.3 eV or more), 0.33 eV (12.1%) in 16 shifts between layers (with the right sign in 16 of the 16 of 0.3 eV or more) and 0.42 eV (42% of a typical shift of 1 eV) in 38 lines counted from another element's or from a metal's Fermi level. Our marks are 25% with nine right signs in ten for each of the first two groups, and 0.5 eV for the third. By those, the first misses. Without GeO₂'s values, whose miss led us to change Ge's PAW file, the first group was 0.29 eV (26.6%) off, and the first misses. 49 more measured values have no calculated one. A measured peak's assignment to a bonding is itself often inferred, and some were measured on another shell, as Ga's and Ge's 3d. Of the shifts in the first two groups, O's 12 were 0.50 eV (32.1%) off. As a test of the frozen core, HSE06's shifts between gas molecules were set against all-electron ΔSCF in PySCF: Mo 3d was, in one shift, 0.33 eV (7%) too large; Al 2p was, on average over 2 shifts, 0.15 eV (12%) off; O 1s was, on average over 15 shifts, 0.02 eV (1%) off. The oxide's binding energies include this model's interface dipole, and are probably too high: against 18 measurements, such stacks' barriers for electrons in our DFT code's HSE06 were 0.8 eV off on average (25%) with oxidised interfaces and 1.3 eV (42%) with stoichiometric ones, mostly too low. In r²SCAN, in two stacks on Ru, a 4 × 4 mesh of k-points lowered the metal's line by 0.12 to 0.13 eV, which can be most of a metal atom's shift, and six of the oxide's by up to 0.06 eV (6% of a shift of 1 eV). In four stacks, twice the area moved eight of the oxide's lines by −0.07 to +0.12 eV. It raised most those whose hole draws part of an electron into the oxide, as happens where the barrier is low. ", "conventions": "A shift is positive where the binding energy is higher, and counts from a layer's mean line in the clean stack: Mo 3d from that of the electrode and Al 2p and O 1s from that of the amorphous Al₂O₃. A mean line is that of the layer's regular inner atoms, with their mean initial state and the mean screening of up to three of them. In the oxide they are those 3 to 5.5 Å from the metal, which screens them more than it would a thick film, and so unevenly that this zero is uncertain by a few tenths of an eV. A shift's initial-state part is that of the core's Kohn–Sham level in the ground state, and its final-state part is the rest, which comes from how the hole is screened. Each binding energy is calculated as a difference from the same line in a gas, and put on an absolute scale by the measured Mo 3d₅/₂ at 233.9 eV in Mo(C₅H₅)₂H₂ (as given in Wiebelhaus, Inorg. Chem.), Al 2p at 79.33 eV in Al(C₅H₇O₂)₃ (as given in Schaaf, Lawrence Berkeley Laboratory preprint LBL-4176, 1975, on an old scale that is probably about 0.2 eV low) and O 1s at 539.9 eV in H₂O (as given in Huang, J. Chem. Theory Comput., 20, 7990, 2024). A shift uses no measured value. Bader charges are our DFT code's, in r²SCAN, without the hole. Atoms keep their numbers in the clean stack. A depth counts from the plane that divides two layers, which an interface's own atoms can lie on either side of. Added atoms follow the last. A change is an atom's binding energy with the defect, less its own in the clean stack. Places in Å count from the defect's centre, with z across the layers.", "mean_lines_of_the_clean_stack": [{"line": "Mo 3d", "layer": "electrode", "inner_atoms": 16, "of_which_a_hole_counts_in_the_mean": 1, "shift_eV": "the zero", "Mo 3d₅/₂ binding energy from the Fermi level, eV": {"r²SCAN": 228.07, "LAK": 228.12, "PBEsol": 228.13}, "standard_deviation_of_their_initial_state_shifts_in_PBEsol_eV": 0.01}, {"line": "Al 2p", "layer": "amorphous Al₂O₃", "inner_atoms": 22, "of_which_a_hole_counts_in_the_mean": 3, "shift_eV": "the zero", "Al 2p binding energy from the Fermi level, eV": {"r²SCAN": 75.41, "LAK": 75.43, "PBEsol": 75.36}, "standard_deviation_of_their_initial_state_shifts_in_PBEsol_eV": 0.25, "part of the line that is screening by the other layers, in the continuum model, eV": -0.49}, {"line": "O 1s", "layer": "amorphous Al₂O₃", "inner_atoms": 34, "of_which_a_hole_counts_in_the_mean": 3, "shift_eV": "the zero", "O 1s binding energy from the Fermi level, eV": {"r²SCAN": 531.95, "LAK": 531.96, "PBEsol": 531.96}, "standard_deviation_of_their_initial_state_shifts_in_PBEsol_eV": 0.45, "part of the line that is screening by the other layers, in the continuum model, eV": -0.55}], "the_same_atoms_in_the_clean_stack": [{"atom": "Mo75", "place": "in the electrode's outer plane at interface 1", "bonds_angstrom": {"O250": 2.087, "O150": 2.227, "Mo68": 2.594, "Mo58": 2.601, "Mo71": 2.679, "Mo55": 2.82, "Mo51": 3.066, "Mo62": 3.264}, "bader_charge": 0.51, "Mo 3d shift, eV": {"r²SCAN": 0.24, "LAK": 0.22, "PBEsol": 0.23}, "parts_of_PBEsol's_shift_eV": {"initial_state": 0.33, "final_state": -0.1}, "Mo 3d₅/₂ binding energy from the Fermi level, eV": {"r²SCAN": 228.31, "LAK": 228.33, "PBEsol": 228.36}}, {"atom": "Al113", "place": "2.5 Å into the amorphous Al₂O₃ from the electrode's outer plane at interface 1", "bonds_angstrom": {"O214": 1.802, "O97": 1.835, "O227": 1.843, "O251": 1.884, "O150": 2.048}, "bader_charge": 2.56, "Al 2p shift, eV": {"r²SCAN": -0.81, "LAK": -0.84, "PBEsol": -0.75}, "parts_of_PBEsol's_shift_eV": {"initial_state": -0.17, "final_state": -0.58}, "Al 2p binding energy from the Fermi level, eV": {"r²SCAN": 74.6, "LAK": 74.59, "PBEsol": 74.61}, "its_gain_of_electrons_with_the_hole_in_r²SCAN": 0.08}, {"atom": "O227", "place": "3.2 Å into the amorphous Al₂O₃ from the electrode's outer plane at interface 1", "bonds_angstrom": {"Al225": 1.723, "Al113": 1.843, "Al222": 1.894}, "bond_angles_degrees": [95, 120, 143], "bader_charge": -1.71, "O 1s shift, eV": {"r²SCAN": -0.6, "LAK": -0.63, "PBEsol": -0.55}, "parts_of_PBEsol's_shift_eV": {"initial_state": -0.48, "final_state": -0.07}, "O 1s binding energy from the Fermi level, eV": {"r²SCAN": 531.35, "LAK": 531.34, "PBEsol": 531.41}, "its_gain_of_electrons_with_the_hole_in_r²SCAN": 0.0}], "with_the_defect": [{"place": "1.2 Å outside the electrode's outer plane at interface 1", "broken_bonds_angstrom": {"Mo71–O247": 2.74, "Mo80–O165": 3.08}, "atoms_with_a_hole": [{"atom": "Mo75", "which": "2.5 Å from the defect's centre", "place": "in the electrode's outer plane at interface 1", "bonds_angstrom": {"O250": 2.074, "Mo58": 2.579, "Mo71": 2.586, "Mo68": 2.587, "Mo55": 2.623, "Mo51": 3.028, "Mo70": 3.13, "Mo62": 3.138, "Mo72": 3.228}, "bader_charge": 0.29, "Mo 3d shift, eV": {"r²SCAN": -0.05, "LAK": -0.06, "PBEsol": -0.05}, "parts_of_PBEsol's_shift_eV": {"initial_state": 0.0, "final_state": -0.05}, "Mo 3d₅/₂ binding energy from the Fermi level, eV": {"r²SCAN": 228.02, "LAK": 228.05, "PBEsol": 228.08}, "change_eV": {"r²SCAN": -0.29, "LAK": -0.28, "PBEsol": -0.28}, "parts_of_PBEsol's_change_eV": {"initial_state": -0.34, "final_state": 0.06}}, {"atom": "Al113", "which": "2.2 Å from the defect's centre", "place": "2.4 Å into the amorphous Al₂O₃ from the electrode's outer plane at interface 1", "bonds_angstrom": {"O97": 1.78, "O214": 1.823, "O227": 1.855, "O251": 1.895, "Mo71": 3.144}, "bader_charge": 2.41, "Al 2p shift, eV": {"r²SCAN": -1.14, "LAK": -1.18, "PBEsol": -1.04}, "parts_of_PBEsol's_shift_eV": {"initial_state": -0.2, "final_state": -0.84}, "Al 2p binding energy from the Fermi level, eV": {"r²SCAN": 74.27, "LAK": 74.26, "PBEsol": 74.33}, "its_gain_of_electrons_with_the_hole_in_r²SCAN": 0.07, "change_eV": {"r²SCAN": -0.33, "LAK": -0.34, "PBEsol": -0.29}, "parts_of_PBEsol's_change_eV": {"initial_state": -0.03, "final_state": -0.26}}, {"atom": "O227", "which": "2.4 Å from the defect's centre", "place": "3.0 Å into the amorphous Al₂O₃ from the electrode's outer plane at interface 1", "bonds_angstrom": {"Al225": 1.746, "Al113": 1.855, "Al222": 1.935}, "bond_angles_degrees": [96, 120, 135], "bader_charge": -1.72, "O 1s shift, eV": {"r²SCAN": -0.66, "LAK": -0.69, "PBEsol": -0.62}, "parts_of_PBEsol's_shift_eV": {"initial_state": -0.18, "final_state": -0.44}, "O 1s binding energy from the Fermi level, eV": {"r²SCAN": 531.29, "LAK": 531.28, "PBEsol": 531.34}, "its_gain_of_electrons_with_the_hole_in_r²SCAN": -0.01, "change_eV": {"r²SCAN": -0.06, "LAK": -0.06, "PBEsol": -0.07}, "parts_of_PBEsol's_change_eV": {"initial_state": 0.31, "final_state": -0.38}}], "near_atoms_angstrom": {"Mo71": [-1.02, 0.71, -1.29], "Mo70": [1.55, 0.14, -1.25], "Al113": [0.59, 1.72, 1.22], "O227": [-1.08, 1.19, 1.82], "Mo75": [-0.85, -1.87, -1.36], "O251": [2.14, 1.64, 0.13], "O252": [2.57, -1.13, 0.09], "O214": [1.18, 0.58, 2.52], "O250": [0.2, -2.85, 0.14], "O109": [-1.01, -1.56, 2.38], "Al222": [-0.44, -0.04, 3.18], "Al161": [0.21, -2.79, 1.91], "Mo74": [1.81, -2.65, -1.24], "Mo67": [1.34, 2.88, -1.33], "Mo58": [0.34, -0.97, -3.46], "O215": [-3.49, -0.72, 0.82], "O247": [-2.63, 2.55, -0.05]}, "PBEsol's initial-state changes of the near atoms' lines, with no hole, eV": {"Mo71 3d": -0.15, "Mo70 3d": -0.17, "Al113 2p": -0.03, "O227 1s": 0.31, "Mo75 3d": -0.34, "O251 1s": 0.07, "O252 1s": -0.01, "O214 1s": 0.11, "O250 1s": -0.21, "O109 1s": -0.05, "Al222 2p": 0.06, "Al161 2p": -0.05, "Mo74 3d": 0.08, "Mo67 3d": 0.0, "Mo58 3d": -0.02, "O215 1s": -0.05, "O247 1s": -0.08}}], "agreement_of_the_functionals_on_the_changes": {"margin": 0.1, "all methods": {"on_each_atom's_sign": {"agree": 2, "disagree": 0, "too_close_to_tell": 1}, "on_each_pair's_order": {"agree": 2, "disagree": 0, "too_close_to_tell": 1}}, "LAK against r²SCAN": {"on_each_atom's_sign": {"agree": 2, "disagree": 0, "too_close_to_tell": 1}, "on_each_pair's_order": {"agree": 2, "disagree": 0, "too_close_to_tell": 1}, "mean_difference": 0.0, "mean_absolute_difference_as_percent_of_the_mean_size": 2.9, "mean_absolute_difference_in_changes_between_atoms_as_percent_of_their_mean_size": 7.4}, "PBEsol against r²SCAN": {"on_each_atom's_sign": {"agree": 2, "disagree": 0, "too_close_to_tell": 1}, "on_each_pair's_order": {"agree": 2, "disagree": 0, "too_close_to_tell": 1}, "mean_difference": 0.0133, "mean_absolute_difference_as_percent_of_the_mean_size": 8.8, "mean_absolute_difference_in_changes_between_atoms_as_percent_of_their_mean_size": 18.5}}, "median minutes for one hole on 32 CPUs, with each functional starting from the last one's orbitals": {"PBEsol": 8.9, "r²SCAN": 5.2, "LAK": 5.0}, "run_times": ["single points of the ground state in VASP, in PBEsol, then r²SCAN, then LAK, 2 runs (258 to 259 atoms): 910 to 1,961 s each on 32 vCPUs (AMD EPYC).", "single points with a core hole in VASP, in PBEsol, then r²SCAN, then LAK, 13 runs (258 to 259 atoms): 802 to 2,016 s each on 32 vCPUs (AMD EPYC, Intel Xeon)."]}